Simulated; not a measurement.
{"subject": "Diffusion of one Pt adatom at a close-packed step of Ta(110)", "series": ["Adatoms at a close-packed step of Ta(110), in which the adatom changes", "Pt adatoms at a close-packed step of metals' bcc (110) faces, in which the substrate's metal changes"], "substrate": "The cell has Ta₈₀ and one adatom, in 11.37 × 12.28 Å at 90°, and is 25.1 Å high. It was cut from the bcc crystal (a = 3.281 Å in PBEsol), with close-packed rows along x, and its lowest 40 atoms are held. The slab is the vicinal (5 4 1) face, whose straight steps have no kinks and lie only four or five rows apart. The clean slab was relaxed in each semilocal method, also from one random shake, which found nothing lower by over 0.02 eV. No other reconstruction was tried, whatever the real face does.", "method": {"PBEsol": "Plane-wave PAW in the DFT code, with a cutoff of 420 eV (the middle of a smooth one), 3 × 3 k-points centred on Γ, Gaussian smearing of 0.15 eV extrapolated to zero, and a dipole correction. Sites and saddles were run without spin, unless a test of each found a lower magnetic state. Each site and saddle is converged to 0.03 eV/Å on DFT's own forces, and each saddle's DFT curvature along its path is negative or nearly zero, unless a doubt says otherwise. Forces had an SCF tolerance of 1e-6 eV an atom, which is looser than the default. Each energy had the default, and the program's search for lower electronic states. In a magnetic slab that search keeps the order of the slab's moments.", "r²SCAN+rVV10": "Converged in the same way at its own lattice constant (+0.4%), with a cutoff of 570 eV. Its points began at PBEsol's, and it had no search of its own for other sites or paths.", "RPBE": "Converged in the same way at its own lattice constant (+1.8%), with a cutoff of 420 eV. Its points began at PBEsol's, and it had no search of its own for other sites or paths.", "search": "The learned potential PET-MAD-S v1.6.0 and then PET-OMAD-S v1.0.0, corrected to this case's 38 PBEsol points, proposed the structures. From 26 unlike places it found 4 sites and traced 5 paths between sites, and 2 exchanges with one surface atom, of which DFT followed the lowest if it came within about 0.6 eV of the hops. Every energy here is DFT's, but which sites a saddle joins, and the stability of each point in other directions, rest on that corrected potential.", "left_out": "The energies have no zero-point or thermal part, and no spin–orbit coupling. The cell is neutral, and the surface has no defects but those named."}, "known_errors": ["Against 5 measured barriers along steps, r²SCAN+rVV10's median error is 35% (0.27 eV), and against 10 measured Ehrlich–Schwoebel barriers it is 0.15 eV (120% of their mean size), with 0.68 eV the worst. PBEsol's are 39% and 136%, and RPBE's 30% and 98%. Always guessing the median measured value would err by 18% and 0.05 eV (44%), so both miss our marks. It was noticed afterwards that one measured descent probably counts from a trap at the step's brink. Counted so, r²SCAN+rVV10's median error falls to 0.10 eV (85%), which still misses. Real steps have kinks, at which descent can be easier. On flat faces, mostly of metals, r²SCAN+rVV10's barriers have a median error of 26% against 87 measurements, which misses our mark of 20%.", "Against 26 measured adsorption energies of metal atoms, nearly all on metals, r²SCAN+rVV10's median error is 26% (0.53 eV; always guessing the measured median gives 15%), and it binds too strongly in 21. That misses our mark of 10%.", "A harder search from other starts, begun on another potential, was made for 7 random cases of this sort (1 slower one had not ended, and may do worse). It changed none of 27 barriers by over 0.03 eV, and 1 more had a value in only one of the searches. Rearranged structures are only met by chance, and it met one over 0.1 eV below the usual search's lowest in none of those cases.", "In 4 random cases at steps, one more layer with a finer k-mesh and more vacuum changed barriers by a mean of 0.02 eV (4% of their mean size) and at most 0.05 eV, and adsorption energies by a mean of 0.01 eV (1% or less of their mean size) and at most 0.01 eV. It changed one case's Ehrlich–Schwoebel barriers by more, from +0.09 to -0.06 eV by a hop, and from -0.07 to -0.16 by exchange. Wider terraces weren't tried. "], "meanings": "An adsorption energy is from the clean slab and the free atom, and is negative where the atom binds. The terrace's hop runs along the step, between the first and second rows behind the edge's own. A barrier for descending counts from the lowest site at the brink, or from the terrace's if the brink has none. An Ehrlich–Schwoebel barrier is the descent's saddle less that of the terrace's hop. In an exchange the adatom takes the place of an atom of the edge, and pushes it out to the step's foot. Exchange on the terrace and along the foot isn't covered, though on some (100) faces it is the terrace's easier move.", "doubts": ["Some of these results are doubtful; see the notes after them."], "energies_eV": {"barrier for hopping on the terrace": {"PBEsol": 0.69, "r²SCAN+rVV10": 0.697, "RPBE": 0.63}, "barrier for hopping along the step's foot": {"PBEsol": 0.638, "r²SCAN+rVV10": 0.632, "RPBE": 0.563}, "barrier for descending by a hop": {"PBEsol": 1.169, "r²SCAN+rVV10": 1.194, "RPBE": 0.963}, "Ehrlich–Schwoebel barrier, by a hop": {"PBEsol": 0.625, "r²SCAN+rVV10": 0.642, "RPBE": 0.456}, "barrier for descending by exchange": {"PBEsol": 0.86, "r²SCAN+rVV10": 0.897, "RPBE": 0.996}, "Ehrlich–Schwoebel barrier, by exchange": {"PBEsol": 0.316, "r²SCAN+rVV10": 0.344, "RPBE": 0.489}, "energy at the step's foot, from the terrace": {"PBEsol": -0.51, "r²SCAN+rVV10": -0.498, "RPBE": -0.309}, "adsorption energy at the step's foot": {"PBEsol": -8.124, "r²SCAN+rVV10": -8.016, "RPBE": -6.788}}, "agreement_between_methods": ["The barrier for hopping along the step's foot spans 0.075 eV among these 3 methods, or 12% of their mean size.", "The adsorption energy at the step's foot spans 1.336 eV among these 3 methods, or 17% of their mean size.", "Of descent by a hop and descent by exchange, descent by a hop is lower in RPBE, while descent by exchange is lower in PBEsol and r²SCAN+rVV10.", "They agree on the sign of each energy that more than one of them gives."], "rates_per_second": {"about": "At 25, 100, 250 and 400 °C, for crossing one copy of that saddle from the site that its barrier counts from, by transition-state theory with no tunnelling or recrossing. Every method takes PBEsol's prefactors, which treat the adatom alone, on a held slab, as a quantum harmonic oscillator. The prefactors haven't been checked against measurements, and an error of 0.1 eV in a barrier changes a rate 49-fold at 25 °C and 5.6-fold at 400 °C.", "hopping on the terrace": {"prefactor": "1.1e12, 1.1e12, 1.1e12, 1.1e12 (from vibrations of 1.2, 2.9 and 4.4 THz at the site, and 2.9 and 4.5 THz across the saddle)", "PBEsol": "2.5e0, 5.5e2, 2.6e5, 7.8e6", "r²SCAN+rVV10": "1.9e0, 4.4e2, 2.2e5, 6.9e6", "RPBE": "2.6e1, 3.5e3, 9.7e5, 2.2e7", "fastest_over_slowest": "14, 8, 4.4, 3.2"}, "hopping along the step's foot": {"prefactor": "1.7e12, 1.7e12, 1.7e12, 1.7e12 (from vibrations of 1.8, 2.3 and 4.1 THz at the site, and 2.4 and 4.1 THz across the saddle)", "PBEsol": "2.8e1, 4.1e3, 1.2e6, 2.8e7", "r²SCAN+rVV10": "3.5e1, 4.9e3, 1.4e6, 3.1e7", "RPBE": "5.1e2, 4.2e4, 6.3e6, 1.0e8", "fastest_over_slowest": "19, 10, 5.3, 3.6"}, "descending by a hop": {"prefactor": "1.2e12, 1.2e12, 1.2e12, 1.2e12 (from vibrations of 1.2, 2.8 and 4.4 THz at the site, and 2.6 and 4.6 THz across the saddle)", "PBEsol": "2.0e-8, 1.9e-4, 6.4e0, 2.1e3", "r²SCAN+rVV10": "7.6e-9, 8.7e-5, 3.7e0, 1.3e3", "RPBE": "6.1e-5, 1.1e-1, 6.2e2, 7.2e4", "fastest_over_slowest": "8.0e3, 1.3e3, 1.7e2, 54"}, "descending by exchange": {"prefactor": "1.1e12, 1.1e12, 1.1e12, 1.1e12 (assumed to be that for hopping on the terrace, so these rates may be tenfold off or more)", "PBEsol": "3.3e-3, 2.8e0, 5.9e3, 4.1e5", "r²SCAN+rVV10": "7.8e-4, 8.7e-1, 2.6e3, 2.2e5", "RPBE": "1.7e-5, 4.0e-2, 2.9e2, 4.0e4", "fastest_over_slowest": "2.0e2, 69, 20, 10"}}, "sites_and_saddles_in_PBEsol": {"terrace site": {"nearest_neighbours_A": "1 Ta at 2.53, 1 Ta at 2.54, 1 Ta at 2.85, 1 Ta at 2.87", "distance_beyond_the_edge's_row_A": -3.88, "height_over_the_edge's_row_A": 1.93, "most_displaced_atom_of_the_slab": "Ta, by 0.11 Å", "adatom's_Bader_charge_e": -0.99, "adatom's_Hirshfeld_moment_muB": 0.0, "change_in_the_work_function_eV": -0.08, "atoms_around_the_adatom_A": "Pt 0.00 0.00 0.00; Ta -1.00 -1.74 -1.54; Ta 1.04 1.06 -2.05; Ta -1.81 0.96 -1.98; Ta 1.84 -1.60 -1.51; Ta 0.02 -0.73 -3.98"}, "saddle on the terrace": {"energy_over_the_terrace_site_eV": 0.69, "nearest_neighbours_A": "1 Ta at 2.47, 1 Ta at 2.48", "distance_beyond_the_edge's_row_A": -3.86, "height_over_the_edge's_row_A": 1.99, "most_displaced_atom_of_the_slab": "Ta, by 0.23 Å", "adatom's_Bader_charge_e": -0.95, "adatom's_Hirshfeld_moment_muB": 0.0, "change_in_the_work_function_eV": -0.07, "adatom's_rough_share_of_the_motion_along_the_path": 0.93, "atoms_around_the_adatom_A": "Pt 0.00 0.00 0.00; Ta 0.50 -1.78 -1.64; Ta -0.52 1.11 -2.16; Ta -2.32 -1.59 -1.54; Ta 2.31 0.96 -2.01; Ta 3.31 -1.67 -1.62; Ta -3.34 1.03 -2.12"}, "site at the brink": {"energy_over_the_terrace_site_eV": 0.146, "nearest_neighbours_A": "1 Ta at 2.52, 1 Ta at 2.55, 1 Ta at 2.81, 1 Ta at 2.91", "distance_beyond_the_edge's_row_A": -1.14, "height_over_the_edge's_row_A": 1.89, "most_displaced_atom_of_the_slab": "Ta, by 0.19 Å", "adatom's_Bader_charge_e": -0.99, "adatom's_Hirshfeld_moment_muB": 0.0, "change_in_the_work_function_eV": -0.02, "atoms_around_the_adatom_A": "Pt 0.00 0.00 0.00; Ta -0.93 -1.66 -1.65; Ta 0.96 1.16 -2.05; Ta 1.93 -1.34 -1.53; Ta -1.89 0.99 -1.98; Ta 0.01 -0.69 -3.99"}, "saddle of the descent by a hop": {"energy_over_the_terrace_site_eV": 1.315, "nearest_neighbours_A": "1 Ta at 2.47, 1 Ta at 2.48", "distance_beyond_the_edge's_row_A": 1.03, "height_over_the_edge's_row_A": 1.74, "most_displaced_atom_of_the_slab": "Ta, by 0.10 Å", "adatom's_Bader_charge_e": -0.83, "adatom's_Hirshfeld_moment_muB": 0.0, "change_in_the_work_function_eV": 0.12, "adatom's_rough_share_of_the_motion_along_the_path": 0.96, "atoms_around_the_adatom_A": "Pt 0.00 0.00 0.00; Ta 1.46 0.68 -1.87; Ta -1.51 0.68 -1.84; Ta 0.37 -1.19 -3.66; Ta 0.38 3.24 -2.30; Ta -0.51 1.47 -4.23"}, "saddle of the descent by exchange": {"energy_over_the_terrace_site_eV": 1.006, "nearest_neighbours_A": "1 Ta at 2.51, 1 Ta at 2.60, 1 Ta at 2.72, 2 Ta at 2.88", "distance_beyond_the_edge's_row_A": -0.57, "height_over_the_edge's_row_A": 0.76, "most_displaced_atom_of_the_slab": "Ta, by 1.84 Å, with its neighbours 1 Pt at 2.51, 1 Ta at 2.59, 1 Ta at 2.60, 1 Ta at 2.93 Å", "adatom's_Bader_charge_e": -1.32, "adatom's_Hirshfeld_moment_muB": 0.0, "change_in_the_work_function_eV": 0.06, "adatom's_rough_share_of_the_motion_along_the_path": 0.49, "atoms_around_the_adatom_A": "Pt 0.00 0.00 0.00; Ta 0.23 -2.47 -0.40; Ta -1.34 1.92 -1.12; Ta 1.67 1.89 -1.02; Ta 2.67 -0.87 -0.64; Ta 0.63 0.04 -2.81; Ta -2.85 -0.69 -0.73; Ta -2.21 0.13 -3.09; Ta -1.34 -2.59 -2.47; Ta 1.65 -2.62 -2.56"}, "site at the step's foot": {"energy_over_the_terrace_site_eV": -0.51, "nearest_neighbours_A": "1 Ta at 2.50, 2 Ta at 2.71, 1 Ta at 2.85", "distance_beyond_the_edge's_row_A": 2.54, "height_over_the_edge's_row_A": -0.22, "most_displaced_atom_of_the_slab": "Ta, by 0.17 Å", "adatom's_Bader_charge_e": -1.17, "adatom's_Hirshfeld_moment_muB": 0.0, "change_in_the_work_function_eV": 0.06, "atoms_around_the_adatom_A": "Pt 0.00 0.00 0.00; Ta 1.00 0.71 -2.18; Ta -0.93 -2.02 -1.55; Ta -0.86 2.56 -0.17; Ta -1.93 0.67 -1.99; Ta 1.93 2.40 -0.26; Ta 1.92 -1.94 -1.55"}, "saddle along the step's foot": {"energy_over_the_terrace_site_eV": 0.128, "nearest_neighbours_A": "1 Ta at 2.48, 1 Ta at 2.64, 1 Ta at 2.66", "distance_beyond_the_edge's_row_A": 2.59, "height_over_the_edge's_row_A": -0.15, "most_displaced_atom_of_the_slab": "Ta, by 0.20 Å", "adatom's_Bader_charge_e": -1.12, "adatom's_Hirshfeld_moment_muB": 0.0, "change_in_the_work_function_eV": 0.07, "adatom's_rough_share_of_the_motion_along_the_path": 0.91, "atoms_around_the_adatom_A": "Pt 0.00 0.00 0.00; Ta -0.49 0.77 -2.30; Ta 0.60 2.56 -0.27; Ta 0.59 -1.99 -1.66; Ta 2.39 0.69 -2.05; Ta -2.23 -1.92 -1.61; Ta -2.23 2.54 -0.33; Ta -3.32 0.71 -2.14"}}, "clean_surface": {"work_function_eV": {"PBEsol": 4.48, "r²SCAN+rVV10": 4.53, "RPBE": 4.24}, "largest_Hirshfeld_moment_of_an_atom_muB": {"PBEsol": 0.0, "r²SCAN+rVV10": 0.38, "RPBE": 0.0}}, "free_atom": {"moment_muB": {"PBEsol": 2.0, "r²SCAN+rVV10": 2.0, "RPBE": 2.0}, "has_fractional_occupations_in": ["PBEsol"]}, "notes_on_the_results": {"doubts": ["For the terrace site and saddle on the terrace, the program warned in r²SCAN+rVV10 that it couldn't confirm the electronic state as the lowest.", "The clean slab is magnetic in r²SCAN+rVV10 (up to 0.38 μB on an atom), but not in PBEsol and RPBE. That magnetism may be an error of the functional, which its values then carry."]}, "run_times": ["r²SCAN+rVV10 relaxation of a bulk metal in the DFT code (1 atoms): 12 s on 8 vCPUs (AMD EPYC).", "r²SCAN+rVV10 relaxation of a clean slab (80 atoms): 391 s on one H100.", "PBEsol relaxation of a bulk metal in the DFT code (1 atoms): 8 s on 8 vCPUs (AMD EPYC).", "PBEsol relaxation of a clean slab, 2 runs (80 atoms): 20 to 40 s each on one H100.", "search for sites and paths on the learned potential PET-MAD-S v1.6.0 (81 atoms): 248 s on 8 vCPUs (AMD EPYC).", "PBEsol single points that steer the search in the DFT code, 6 runs (81 atoms): 12 to 25 s each on one H100.", "search for sites and paths on the learned potential PET-OMAD-S v1.0.0, corrected to the DFT points so far, 3 runs (81 atoms): 188 to 270 s each on 8 vCPUs (AMD EPYC, Intel Xeon).", "PBEsol points that settle a minimum, and its search for lower states, in the DFT code, 3 runs (81 atoms): 49 to 78 s each on one H100.", "PBEsol points that settle a saddle, and its search for lower states, in the DFT code, 5 runs (81 atoms): 49 to 65 s each on one H100.", "PBEsol single point of a clean slab, with the search for lower states, in the DFT code (80 atoms): 34 s on one H100.", "PBEsol states of a free atom in the DFT code (1 atoms): 16 s on 8 vCPUs (AMD EPYC).", "PBEsol single points for the adatom's vibrations in the DFT code, 6 runs (81 atoms): 30 to 42 s each on one H100.", "r²SCAN+rVV10 single point of a clean slab, with the search for lower states, in the DFT code (80 atoms): 231 s on one H100.", "r²SCAN+rVV10 states of a free atom in the DFT code (1 atoms): 323 s on 8 vCPUs (AMD EPYC).", "r²SCAN+rVV10 points that settle a minimum, and its search for lower states, in the DFT code, 3 runs (81 atoms): 219 to 379 s each on one H100.", "r²SCAN+rVV10 points that settle a saddle, and its search for lower states, in the DFT code, 4 runs (81 atoms): 200 to 304 s each on one H100.", "RPBE relaxation of a bulk metal in the DFT code (1 atoms): 9 s on 8 vCPUs (AMD EPYC).", "RPBE relaxation of a clean slab, 2 runs (80 atoms): 24 to 44 s each on one H100.", "RPBE single point of a clean slab, with the search for lower states, in the DFT code (80 atoms): 39 s on one H100.", "RPBE states of a free atom in the DFT code (1 atoms): 24 s on 8 vCPUs (AMD EPYC).", "RPBE points that settle a minimum, and its search for lower states, in the DFT code, 3 runs (81 atoms): 49 to 66 s each on one H100.", "RPBE points that settle a saddle, and its search for lower states, in the DFT code, 4 runs (81 atoms): 53 to 67 s each on one H100."]}